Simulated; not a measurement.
{"formula": "LaZrF7", "space_group": "P2_1", "property": "lattice thermal conductivity", "of": {"temperature_K": 300}, "method": {"name": "the phonons' Boltzmann equation with three-phonon, four-phonon and isotope scattering, and wave-like tunnelling between branches, on forces from r²SCAN", "program": "The DFT code, phono3py 4.13 and FourPhonon 1.3, with our own scripts for the force constants", "known_error": "In our tests near 300 K, some in PBEsol, crystals that were too anharmonic for this method or had imaginary modes came out at 0.3 to 4 times the measured value."}, "notes": ["The crystal is taken as perfectly ordered, and any mixing of its elements on one kind of site, as in a solid solution, would usually lower the conductivity, and greatly if their masses differ widely.", "An element's sites are numbered in the order in which the structure lists them.", "Wavevectors q are in the reciprocal axes of the conventional cell.", "The remaining notes are on the crystal's structure and ground state.", "The gap of a halide in r²SCAN is typically 25 to 35% too narrow, by our tests."], "caution": "Some of these results are doubtful; see the notes after them.", "values": {"conductivity_W_per_m_K": null}, "structure": {"cell": {"a": 6.36, "b": 5.91, "c": 8.548, "beta": 102.51}, "sites": [["La", "2a", 0.1581, 0, 0.1877], ["Zr", "2a", 0.3103, 0.0101, 0.7234], ["F", "2a", 0.0711, 0.7832, 0.7127], ["F", "2a", 0.0617, 0.6778, 0.0288], ["F", "2a", 0.1028, 0.2722, 0.7074], ["F", "2a", 0.2636, 1.0009, 0.4834], ["F", "2a", 0.3536, 0.019, 0.9637], ["F", "2a", 0.4579, 0.7449, 0.2696], ["F", "2a", 0.4552, 0.2734, 0.2564]], "relaxed_in": "r²SCAN", "starting_structure": "a calculated one from the Materials Project"}, "ground_state": {"method": "r²SCAN", "program": "dft", "energy_above_hull_meV_per_atom": 33, "magnetic_order": "none"}, "notes_on_the_results": {"notes": ["The conductivity isn't settled, since at 300 K the calculated widths of its phonons are on average 10.0% of their frequencies, and we trust this perturbation theory only up to 8%. Without four-phonon scattering, whose calculated rates are unsure once they are so high, the mean width would be 5.2%. The fitted force constants give no imaginary phonon.", "The solution itself came to 0.82 W/(m K), as a mean over directions. That and the figures below may be far off, and count as no values. In our tests, crystals that were too anharmonic mostly came out at 0.4 to 0.9 times their measured conductivities, but CuI at 4 times. The force constants were fitted to the forces in 142 randomly displaced supercells, with Born charges found by perturbation theory with r²SCAN.", "By direction, the solution came to 0.83 W/(m K) along a, 0.91 along b and 0.73 along c.", "The heat capacity is 2.07 MJ/(m³ K). In displacements as large as classical thermal motion's, the cubic forces are 21% of the harmonic ones. The strongest bonds set that figure, which says little of a loosely held atom. Over all the modes, most of which carry little heat, the phonons' widths are on average 10.0% of their frequencies, and would be 5.2% without four-phonon scattering. Four-phonon collisions make 40% of the scattering of those that carry the heat.", "Half of the heat is carried by phonons below 55 cm⁻¹, and nine tenths below 233, in a spectrum that reaches 617 and whose widest gap runs from 284 to 340. Half is carried by free paths of over 1.4 nm, in modes that hold 2.4% of the heat capacity. Half is carried by phonons that are faster than 1.8 km/s, and half by those that live longer than 0.77 ps. These medians follow whichever modes still carry the heat, so more scattering can raise them.", "By frequency, in steps of 50 cm⁻¹ from zero, the shares of the heat are 44, 28, 8, 6, 6, 2, 0 and 2%, with 4% above 400. By branch, counted from the lowest at each wavevector, the first 6 carry 29, 12, 7, 6, 8 and 4%, and the other 48 together 35%.", "These are the 8 modes with the largest shares of the heat on this mesh of 405 wavevectors, each with its number of equivalent wavevectors, its frequency, speed and lifetime, and their joint share: branch 1 at q = (0, 1/9, 0), ×2, 13 cm⁻¹, 2.2 km/s, 21 ps, 3.4%; branch 1 at q = (0, 1/9, 1/5), ×4, 24 cm⁻¹, 3.5 km/s, 3.9 ps, 3.0%; branch 1 at q = (1/9, 2/9, 0), ×4, 26 cm⁻¹, 3.9 km/s, 2.5 ps, 1.7%; branch 2 at q = (0, 1/9, 1/5), ×4, 29 cm⁻¹, 3.5 km/s, 2.0 ps, 1.6%; branch 3 at q = (0, 1/9, 0), ×2, 24 cm⁻¹, 3.7 km/s, 3.0 ps, 1.3%; branch 1 at q = (0, 0, 1/5), ×2, 15 cm⁻¹, 2.0 km/s, 7.6 ps, 1.3%; branch 2 at q = (1/9, 0, −1/5), ×2, 26 cm⁻¹, 3.2 km/s, 3.3 ps, 1.3%; branch 1 at q = (1/9, 1/9, 0), ×4, 10 cm⁻¹, 1.4 km/s, 11 ps, 1.1%. The modes nearest Γ also stand for the longer waves that the mesh misses, so their shares, and those of the lowest frequencies, depend on the mesh. The four-phonon rates are sampled at random, so the lifetime and share of a mode that is scattered mostly that way can be far off.", "It would be 51% higher without four-phonon scattering, the same with one isotope of each element, and 1% lower by relaxation times, which treat every collision as resisting the flow. Tunnelling between modes gives 58% of it, or 0.47 W/(m K), which is left out of the shares of the heat above. Our own correction for the longest sound waves, which phono3py's mesh samples poorly, gives 4% of the conductivity. In grains of 100 nm, whose walls scatter every phonon, it is 0.80 W/(m K), or 98% as much. That includes 0.47 W/(m K) of tunnelling, which was calculated again with the walls' scattering added to the modes' widths. Of the heat in those grains, tunnelling aside, half is carried below 57 cm⁻¹ and nine tenths below 237, and the lowest three branches carry 46%. With tunnelling, the conductivity within such a grain is 0.82 W/(m K) along a, 0.88 along b and 0.72 along c. Tunnelling isn't calculated again for the mean values without four-phonon scattering and with one isotope of each element, but is held at 0.47 W/(m K).", "By the fitted force constants, the lowest optical mode at Γ is 33 cm⁻¹, with 97% of its kinetic energy on F (24% on F1 and 23% on F3); and the lowest mode of the waves that double the cell, at q = (0, 0, 1/2), is 29 cm⁻¹, moving the atoms mostly along b, with 47% of its kinetic energy on F (18% on F1 and 13% on F3), 34% on La and 19% on Zr. Under 40 cm⁻¹ the fit can be off by tens of cm⁻¹, and can hide a weak instability. A mode can be low because its atoms are heavy, so these shares needn't show which atom is held most loosely.", "At 300 K its phonons are strongly damped. Heat then also shifts their frequencies, which is left out, and can change the value by a third or more.", "A separate calculation of its harmonic spectrum, by frozen waves, found no imaginary mode at its own wavevectors."]}, "run_times": {"this_property": ["Drawing of randomly displaced supercells: 3 s on 4 vCPUs (AMD EPYC).", "r²SCAN single point, 122 runs: from 7 s (54 atoms, 6 k-points) to 38 s (90 atoms, 4 k-points) on 16 vCPUs, summing to 29 min.", "r²SCAN single point, 24 runs: from 14 s (54 atoms, 4 k-points) to 22 s (72 atoms, 2 k-points) on 4 vCPUs (Intel Xeon), summing to 7.0 min.", "r²SCAN DFPT permittivity and Born charges with their ground state (18 atoms, 36 k-points, further k-points of its own for the field's response): 15 s on 16 vCPUs (Intel Xeon).", "phono3py and FourPhonon, phonon Boltzmann transport with three-phonon scattering and randomly sampled four-phonon processes, after a fit of force constants to given forces (18 atoms, 405 three-phonon q-points): 8.9 min on 16 vCPUs (Intel Xeon).", "Together these used 11 vCPU-hours."]}}